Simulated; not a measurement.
{"formula": "LaRhO3", "space_group": "Imma", "property": "electric field gradients and quadrupole couplings", "method": {"name": "r²SCAN", "program": "dft", "known_error": "In our tests on 74 crystals, 83 quadrupole couplings of various elements lay typically 10% from the measured ones, and within 25% four times in five, though small ones can be far off."}, "notes": ["The gradients are for atoms at rest. Vzz is the tensor's principal value of largest size. A coupling is the size of eQVzz/h, for the isotope's tabulated quadrupole moment Q (Stone, IAEA, INDC(NDS)-0833, 2021). A site's number counts its element's sites in the structure's order."], "caution": "Some of these results are doubtful; see the notes after them.", "values": {"sites": {"La": {"Vzz_1e21_V_per_m2": -15.5, "asymmetry": 0.81, "Vzz_axis": "along c (towards a neighbouring O)", "isotope": "139La", "quadrupole_coupling_size_MHz": 77.1, "highest_NQR_line_MHz": 15.4}, "Rh": {"Vzz_1e21_V_per_m2": -3.37, "asymmetry": 0.85}, "O1": {"Vzz_1e21_V_per_m2": 11.2, "asymmetry": 0.23, "isotope": "17O", "quadrupole_coupling_size_MHz": 6.94, "highest_NQR_line_MHz": 2.06}, "O2": {"Vzz_1e21_V_per_m2": 11.0, "asymmetry": 0.32, "isotope": "17O", "quadrupole_coupling_size_MHz": 6.8, "highest_NQR_line_MHz": 2.0}}}, "structure": {"cell": {"a": 5.487, "b": 7.934, "c": 5.729}, "sites": [["La", "4e", 0, 0.25, 0.4897], ["Rh", "4a", 0, 0, 0], ["O", "4e", 0, 0.25, 0.9008], ["O", "8g", 0.25, 0.0609, 0.25]], "relaxed_in": "r²SCAN", "starting_structure": "a calculated one from the Alexandria database"}, "ground_state": {"method": "r²SCAN", "program": "dft", "energy_above_hull_meV_per_atom": 27, "magnetic_order": "none"}, "notes_on_the_results": {"notes": ["Where the asymmetry is near 1, Vzz's sign and axis say little.", "The remaining notes are on the crystal's structure and ground state.", "The crystal's relaxation began in space group C2/c with 20 atoms in the primitive cell, and ended within 0.03 Å of the higher symmetry of space group Imma.", "The crystal lies 27 meV per atom above another structure of this formula, a measured one (COD 4511446) in space group Pnma.", "In our tests on compounds of Rh, Ir, Pd, Pt or Au with oxygen or a halogen, so narrow a gap in r²SCAN was typically 45 to 65% narrower than HSE06's, which may itself be too wide."]}, "run_times": {"this_property": ["r²SCAN single point with electric field gradients (10 atoms, 300 k-points): 9 s on 4 vCPUs (AMD EPYC)."]}}